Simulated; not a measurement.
{"formula": "WMoSe4", "space_group": "P-3m1", "property": "large polarons", "method": {"name": "r²SCAN+rVV10, by Fröhlich's model and Feynman's solution of it, from the band masses, the Born charges and the vibrations at Γ, with the response to a field in r²SCAN", "program": "dft", "known_error": "In our tests on six simple semiconductors and halides, the electrons' coupling lay within 20% of the value that follows from measurements in five (listed by Devreese, arXiv:cond-mat/0004497) and was half of it in CuCl (whose measured phonon we took from memory), and holes, edges of d or f bands and compounds of Pb, Bi or Po weren't tested."}, "notes": ["Spin–orbit coupling is left out. Where the edge is made of the p, d or f levels of W or Se, it can change a mass severalfold, and the other values change with the mass.", "Masses are in electron masses, at the polar phonons' energy from each band edge, and α is the Fröhlich coupling. The model leaves out short-range forces, which can trap a carrier whatever its α.", "Here k is in the reciprocal vectors of the cell that is given."], "caution": "Some of these results are doubtful; see the notes after them.", "values": {"electron_frohlich_coupling": 0.022, "electron_polaron_binding_meV": 0.76, "electron_polaron_mass_m_e": 0.64, "hole_frohlich_coupling": null, "hole_polaron_binding_meV": null, "hole_polaron_mass_m_e": null, "mean_longitudinal_polar_phonon_meV": 35}, "structure": {"cell": {"a": 3.303, "c": 26.241}, "sites": [["W", "2d", "1/3", "2/3", 0.1252], ["Mo", "2d", "1/3", "2/3", 0.6247], ["Se", "2d", "1/3", "2/3", 0.3121], ["Se", "2d", "1/3", "2/3", 0.4384], ["Se", "2d", "1/3", "2/3", 0.8113], ["Se", "2d", "1/3", "2/3", 0.9382]], "relaxed_in": "r²SCAN+rVV10", "starting_structure": "a calculated one from the Alexandria database"}, "ground_state": {"method": "r²SCAN+rVV10", "program": "dft", "energy_above_hull_meV_per_atom": 1, "magnetic_order": "none"}, "notes_on_the_results": {"notes": ["ε∞ is 12.30 and ε₀ is 12.5, and 1/ε∞ − 1/ε₀, as a mean over directions, is 0.00136. The longitudinal polar modes that screen most lie between 31 and 38 meV.", "Electrons, at a point near k = (0.19, 0.19, 0): the conductivity mass is 0.64, and α uses ⟨√m⟩² = 0.65. Summed over the polar modes, α is 0.02, and with a mean phonon of 35 meV the length √(ħ/2mω) is 13.0 Å. The polaron is bound by 0.76 meV, and its mass is 0.64.", "Holes, at Γ: the conductivity mass is 0.12, and α uses ⟨√m⟩² = 1.4. Summed over the polar modes, α is 0.03, and with a mean phonon of 35 meV the length √(ħ/2mω) is 8.8 Å. The polaron is bound by 1.1 meV, and its mass is 0.12. With the band's anisotropy, the coupling is taken to add to the polaron's mass as α = 0.01 would in a round band. By direction and band, the masses run from about 0.80 to 22 or more, so one mass stands for them only roughly. None of these numbers for the holes counts as a value, since in some directions their band turns back short of the energy at which its mass is fitted, which can make the conductivity mass several times too light.", "The lowest vibration at Γ, at 16 cm⁻¹, is too near zero to tell whether the crystal would distort.", "With so narrow a calculated gap, ε∞ and a light band's mass can be far off, and the polarons' values with them.", "The remaining notes are on the crystal's structure and ground state.", "At its size, the gap in r²SCAN+rVV10 is typically 20 to 40% too narrow, by our tests, and can be under half the real one."]}, "run_times": {"this_property": ["r²SCAN+rVV10 finite-difference Γ-point phonons with their ground state (12 atoms, 144 k-points): 99 s on 16 vCPUs (AMD EPYC).", "r²SCAN DFPT permittivity and Born charges with their ground state (12 atoms, 144 k-points, 144-point k-mesh for the density and further k-points of its own for the field's response): 42 s on 16 vCPUs (AMD EPYC).", "r²SCAN+rVV10 single point with band energies, 2 runs (12 atoms, 49 k-points): 6 s (bands at 56 k-points) and 10 s (bands at 197 k-points) on 16 vCPUs (AMD EPYC).", "r²SCAN+rVV10 single point with band energies, 3 runs (12 atoms, 49 k-points): from 6 s (bands at 1 k-point) to 8 s (bands at 8 k-points) on 4 vCPUs (AMD EPYC), summing to 21 s.", "Together these used 43 vCPU-minutes."]}}